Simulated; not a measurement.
{"formula": "Cu3Sn3S8", "space_group": "R-3m", "property": "magnetic ground state among collinear orders", "method": {"name": "r²SCAN", "program": "dft", "known_error": "On metals with no moment on V to Ni or in an f shell in our tests, it told rightly whether a magnet has a net moment or is an antiferromagnet in 4 of 7, gave moments to 7 of 18 that have no magnetic order, and made weak magnets' moments several times too large. Its competing phases and elements may have used any of our builds. Put on one zero, their energies agreed within 0.13 meV per atom in nine of ten, but about one magnetic run in fifty ended in another state."}, "notes": ["The moments are spins alone, and a site's is that within a sphere whose radius is about 0.4 of its atom's shortest bond.", "A label such as Cu1 counts that element's sites, in the structure's order.", "The values with spin–orbit coupling rest on a further run, with no atom moved and the spins started along c. All the others leave it out.", "r²SCAN can give a metal moments that are too large, or that the real one lacks, and can choose the wrong order."], "caution": "Some of these results are doubtful; see the notes after them.", "values": {"magnetic_order": "ferromagnetic", "kind_of_order_is_decided_in_this_method": true, "net_moment_μB_per_formula_unit": 1.0, "magnetisation_T": 0.042, "site_moments_μB": {"Cu1": 0.37, "Cu2": 0.06, "S2": 0.06}, "spin_polarisation_at_fermi_level_percent": -100, "whole_band_gap_of_the_insulating_spin_eV": 0.61, "with_spin_orbit": {"sizes_of_spin_moments_μB": {"Cu": {"from": 0.06, "to": 0.36}}, "net_spin_moment_μB_per_formula_unit": 1.0}, "without_it_on_the_same_k_points": {"sizes_of_spin_moments_μB": {"Cu": {"from": 0.06, "to": 0.37}}, "net_spin_moment_μB_per_formula_unit": 1.0}, "list_of_orders": [{"order": "parallel spins", "energy_meV_per_magnetic_atom": 0}, {"order": "spins opposed in half of the Cu1–Cu1 pairs at 7.28 Å", "energy_meV_per_magnetic_atom": 6.4}, {"order": "spins opposed in all of the Cu1–Cu1 pairs at 7.28 Å", "energy_meV_per_magnetic_atom": 17.2}, {"order": "spins opposed in 1/3 of the Cu1–Cu1 pairs at 7.28 Å", "energy_meV_per_magnetic_atom": 27}]}, "structure": {"cell": {"a": 7.354, "c": 17.724}, "sites": [["Cu", "3a", 0, 0, 0], ["Cu", "6c", 0, 0, 0.3881], ["Sn", "9d", 0.5, 0, 0.5], ["S", "6c", 0, 0, 0.2516], ["S", "18h", 0.1583, 0.8417, 0.0821]], "relaxed_in": "r²SCAN", "starting_structure": "a calculated one from the Alexandria database"}, "ground_state": {"method": "r²SCAN", "program": "dft", "energy_above_hull_meV_per_atom": 28}, "notes_on_the_results": {"notes": ["By their coarse meshes of k-points, the list's energies can be several meV off.", "The polarisation is averaged over about 0.1 eV, and is negative since it favours the minority spin.", "This is the lowest state found from eight collinear starts. The list's distances and energies, per magnetic atom, are from rougher runs with fewer k-points, on the structure relaxed from parallel spins. With the full k-points, and relaxed only where that promised a gain, the best other state of short period (spins opposed in all of the pairs at 7.28 Å) lies 14.0 meV per magnetic atom higher. An order that turns over less often, as with two layers up and two down, or unevenly, as with one spin in four, lies closer to parallel spins, at +7.2 meV per magnetic atom with the full k-points, but isn't counted as the best other state. The list leaves out further states, from +46 up. The atoms that count as magnetic here are 1/3 of the Cu.", "The Cu ions lie on a symmetry axis and, by a rough count from the net moment, may have their d level partly filled. Uniform strains that split it led to no clearly lower state, but no run started from a Jahn–Teller distortion that alternates from ion to ion. So r²SCAN could have missed a gap that needs such a distortion, or an order of the orbitals or charges.", "It is a half-metal, with its gap in the majority spin."]}}